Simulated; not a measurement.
{"formula": "Zr4GaC3", "space_group": "P6_3/mmc", "property": "electric field gradients and quadrupole couplings", "method": {"name": "r²SCAN", "program": "dft", "known_error": "In our tests on 74 crystals, 83 quadrupole couplings of various elements lay typically 10% from the measured ones, and within 25% four times in five, though small ones can be far off."}, "notes": ["The gradients are for atoms at rest. Vzz is the tensor's principal value of largest size. A coupling is the size of eQVzz/h, for the isotope's tabulated quadrupole moment Q (Stone, IAEA, INDC(NDS)-0833, 2021). A site's number counts its element's sites in the structure's order."], "caution": "Some of these results are doubtful; see the notes after them.", "values": {"sites": {"Zr1": {"Vzz_1e21_V_per_m2": 4.26, "asymmetry": 0.0, "isotope": "91Zr", "quadrupole_coupling_size_MHz": 18.1, "highest_NQR_line_MHz": 5.44}, "Zr2": {"Vzz_1e21_V_per_m2": -0.06, "asymmetry": 0.0, "isotope": "91Zr", "quadrupole_coupling_size_MHz": 0.239, "highest_NQR_line_MHz": 0.072}, "Ga": {"Vzz_1e21_V_per_m2": -16.7, "asymmetry": 0.0, "Vzz_axis": "along c", "isotope": "69Ga", "quadrupole_coupling_size_MHz": 69.1, "highest_NQR_line_MHz": 34.6}, "C1": {"Vzz_1e21_V_per_m2": 0.57, "asymmetry": 0.0}, "C2": {"Vzz_1e21_V_per_m2": 0.43, "asymmetry": 0.0}}}, "structure": {"cell": {"a": 3.348, "c": 24.834}, "sites": [["Zr", "4e", 0, 0, 0.159], ["Zr", "4f", "1/3", "2/3", 0.0529], ["Ga", "2c", "1/3", "2/3", 0.25], ["C", "2a", 0, 0, 0], ["C", "4f", "1/3", "2/3", 0.612]], "relaxed_in": "r²SCAN", "starting_structure": "a calculated one, made by putting other elements into a structure from the Materials Project or the Crystallography Open Database and relaxing it with the learned potential PET-OMat"}, "ground_state": {"method": "r²SCAN", "program": "dft", "energy_above_hull_meV_per_atom": 0, "magnetic_order": "none"}, "notes_on_the_results": {"notes": ["By Löwdin's projections, Ga's p orbital along the axis of Vzz holds 1.06 electrons, and the two across it 0.64 each on average. These counts move charge from anions to cations, so they compare only between sites with like neighbours, and to about 0.03 electron. In our tests such counts followed large changes of a gradient, but not always those of about 10%.", "At Zr1, Zr2, C1 and C2, a coarser mesh of k-points may change the gradient by up to a quarter, or by 0.04 × 10²¹ V/m² where it is small."]}, "run_times": {"this_property": ["r²SCAN single point with electric field gradients (16 atoms, 1,083 k-points): 9 s on 16 vCPUs (AMD EPYC).", "r²SCAN single point with electric field gradients (16 atoms, 450 k-points): 16 s on 4 vCPUs (AMD EPYC).", "r²SCAN single point (16 atoms, 450 k-points): 27 s on 4 vCPUs (AMD EPYC).", "Together these used 5.3 vCPU-minutes."]}}